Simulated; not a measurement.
{"formula": "Sb2Se3", "space_group": "R-3c", "property": "Seebeck coefficient against doping and temperature", "of": {"carriers": "electrons"}, "method": {"name": "Boltzmann equation at a constant relaxation time, on HSE06's bands with spin–orbit coupling, as our own script fitted them to its levels and r²SCAN's", "program": "The DFT code and BoltzTraP2 26.3.1", "known_error": "In our tests on five undoped semimetals at 300 K, it had the wrong sign in two, and missed the measured coefficients by 8 to 79 μV/K, while it gave another, Fe₂VAl, a false gap of about 1 eV. In later tests with the DFT code on ScAs and WSi₂, whose bands overlap by over 1 eV, it had the right signs, and missed their small coefficients by up to 7 μV/K. In our tests on 16 doped crystals with gaps under 1 eV in r²SCAN, it missed 66 measured coefficients by 20 μV/K in the median, and nine in ten by under 70."}, "notes": ["BoltzTraP2 interpolated the bands from 466 k-points that symmetry leaves distinct, and misses further points near the edges by about 1 meV.", "Each mass is that of one parabolic band with as many electrons and the same conductivity or Seebeck coefficient. Those are of the electrons alone, and count the undoped crystal's own among them.", "The values without an axis are for grains of all orientations side by side.", "While one sign of carrier conducts, the coefficient depends on how the relaxation time changes with energy, and not on its length. The second set of values has scattering in proportion to the density of states, which in doped crystals missed measurements by more, nearly always falling short, and sometimes had the wrong sign.", "The highest power factor is sought among the dopings of 10¹⁷ to 10²¹ per cm³ that give the coefficient the carriers' own sign, and leave the Fermi level within 0.5 eV of the gap.", "Doping only moves the Fermi level in the static crystal's bands, which is crude at 10²¹ per cm³. Phonon drag and polarons are left out, and whether the crystal can be so doped or so heated isn't calculated.", "The remaining notes are on the crystal's structure and ground state.", "The ground state's two gaps alone don't show whether spin–orbit coupling has inverted the bands."], "caution": "Some of these results are doubtful; see the notes after them.", "values": {"net_doping_per_cm3": [1e+18, 1e+19, 1e+20, 1e+21], "seebeck_coefficient_microvolt_per_K": {"300 K": [-490, -298, -139, -42], "600 K": [-126, -374, -227, -79], "900 K": [-28, -151, -268, -108]}, "seebeck_coefficient_with_scattering_by_density_of_states_microvolt_per_K": {"300 K": [-405, -220, -58, -11], "600 K": [225, -128, -135, -32], "900 K": [184, 165, -114, -55]}, "seebeck_coefficient_by_axis_microvolt_per_K": {"a": {"300 K": [-487, -295, -134, -39], "600 K": [-86, -361, -221, -73], "900 K": [10, -112, -258, -101]}, "c": {"300 K": [-498, -306, -151, -48], "600 K": [-261, -405, -243, -90], "900 K": [-156, -264, -289, -120]}}, "conductivity_over_relaxation_time_1e18_per_ohm_m_s": {"300 K": [0.15, 1.5, 13, 78], "600 K": [0.48, 1.2, 11, 71], "900 K": [2.2, 2.3, 8.7, 63]}, "conductivity_over_relaxation_time_by_axis_1e18_per_ohm_m_s": {"a": {"300 K": [0.17, 1.7, 15, 78], "600 K": [0.55, 1.3, 11, 70], "900 K": [2.5, 2.5, 9.0, 62]}, "c": {"300 K": [0.12, 1.2, 11, 78], "600 K": [0.34, 1.0, 9.5, 72], "900 K": [1.5, 1.7, 8.2, 65]}}, "undoped_seebeck_coefficient_microvolt_per_K": {"300 K": -37, "600 K": -22, "900 K": -13}, "undoped_seebeck_coefficient_with_scattering_by_density_of_states_microvolt_per_K": {"300 K": 401, "600 K": 245, "900 K": 184}, "undoped_seebeck_coefficient_by_axis_microvolt_per_K": {"a": {"300 K": 4, "600 K": 17, "900 K": 23}, "c": {"300 K": -193, "600 K": -164, "900 K": -141}}, "undoped_conductivity_over_relaxation_time_1e18_per_ohm_m_s": {"300 K": 0.0095, "600 K": 0.48, "900 K": 2.2}, "undoped_conductivity_over_relaxation_time_by_axis_1e18_per_ohm_m_s": {"a": {"300 K": 0.011, "600 K": 0.57, "900 K": 2.6}, "c": {"300 K": 0.006, "600 K": 0.31, "900 K": 1.5}}, "undoped_carriers_of_each_sign_per_cm3": {"300 K": 2.9e+16, "600 K": 1.8e+18, "900 K": 9.7e+18}, "fermi_level_above_the_conduction_band_bottom_eV": {"300 K": [-0.08, -0.02, 0.07, 0.22], "600 K": [-0.19, -0.11, 0.02, 0.21], "900 K": [-0.23, -0.2, -0.05, 0.19]}, "conductivity_mass_in_electron_masses": {"300 K": [0.19, 0.19, 0.21, 0.36], "600 K": [0.25, 0.25, 0.26, 0.4], "900 K": [0.32, 0.32, 0.33, 0.45]}, "seebeck_mass_in_electron_masses": {"300 K": [0.98, 1.0, 1.2, 1.4], "600 K": [1.2, 1.2, 1.3, 1.4], "900 K": [1.3, 1.3, 1.3, 1.3]}, "highest_power_factor_over_relaxation_time_1e10_W_per_m_K2_s": {"300 K": 28, "600 K": 65, "900 K": 89}, "doping_at_that_power_factor_per_cm3": {"300 K": 2e+20, "600 K": 3e+20, "900 K": 4e+20}, "seebeck_coefficient_at_that_power_factor_microvolt_per_K": {"300 K": -106, "600 K": -155, "900 K": -169}, "gap_of_these_bands_eV": 0.3}, "structure": {"cell": {"a": 7.324, "c": 19.223}, "sites": [["Sb", "12c", 0, 0, 0.1577], ["Se", "18e", 0.2922, 0, 0.25]], "relaxed_in": "r²SCAN+rVV10", "starting_structure": "a calculated one from the Alexandria database"}, "ground_state": {"method": "r²SCAN+rVV10", "program": "dft", "energy_above_hull_meV_per_atom": 115, "magnetic_order": "none"}, "notes_on_the_results": {"notes": ["The bands are r²SCAN's, corrected by a fit to HSE06's own levels at 34 k-points. Near the edges the fit misses a point that is left out of it by about 4 meV, on average.", "The bands have a gap of 0.30 eV, against a gap of 0.09 eV in r²SCAN with spin–orbit coupling.", "Within 0.3 eV of their bottom, the conduction bands have minima at a point near k = (0, 0.32, 0.73) (6 valleys), at a point near k = (0, 0, 0.35) (2 valleys, 0.09 eV higher) and at a point near k = (0.2, 0.2, 0) (6 valleys, 0.09 eV higher). Here k is in the reciprocal axes of the conventional cell. Valleys with a barrier of under 15 meV between them count as one.", "The undoped crystal's own electrons and holes change the coefficient by 10 μV/K or more up to 10¹⁹ per cm³ at 600 K and up to 10²⁰ at 900 K, and the second set's often at heavier doping and lower temperature too. Those values hang on the gap, and on giving electrons and holes the same relaxation time.", "The undoped values hang on the gap, and the coefficient above all on the assumption that electrons and holes have the same relaxation time. At 300, 600 and 900 K the two sets disagree even in its sign, so the bands alone don't settle it. At 300 K they hold only for a perfect crystal, since a real one's defects can outnumber so few carriers.", "The remaining notes are on the crystal's structure and ground state.", "The crystal lies 115 meV per atom above another structure of this formula, a measured one (COD 1537807) in space group Pnma, whose strongest bonds, judged by their lengths, form chains.", "In r²SCAN+rVV10, a gap as narrow as this crystal's is often half the real one, or less."]}, "run_times": {"this_property": ["r²SCAN single point, 2 runs (10 atoms): 7 s (50 k-points) and 10 s (5×5×5 k-mesh) on 4 vCPUs (AMD EPYC).", "r²SCAN single point with band energies, 4 runs (10 atoms, 108 k-points): from 12 s (bands at 19 k-points) to 18 s (bands at 62 k-points) on 4 vCPUs (AMD EPYC), summing to 61 s.", "r²SCAN+SOC single point with band energies, 11 runs (10 atoms, 4×4×4 k-mesh): from 9 s (bands at 4 k-points) to 39 s (bands at 81 k-points) on 16 vCPUs, summing to 4.5 min.", "Gaussian-process model of a hybrid's correction to the bands, 3 runs: 2 s each on 4 vCPUs (AMD EPYC), summing to 6 s.", "HSE06+SOC single point with band energies, 3 runs (10 atoms, 16 k-points, light settings): from 86 s (bands at 9 k-points) to 1.7 min (bands at 12 k-points) on 32 vCPUs (AMD EPYC), summing to 4.8 min.", "BoltzTraP2, band interpolation and Boltzmann transport (10 atoms, 6 bands, 466 irreducible k-points): 9 s on 4 vCPUs (AMD EPYC).", "BoltzTraP2, band interpolation and search for valleys (10 atoms, 6 bands, 466 irreducible k-points): 7 s on 4 vCPUs (AMD EPYC).", "Together these used 3.9 vCPU-hours."]}}